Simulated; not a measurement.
{"formula": "Fe3Ir8", "space_group": "C2/m", "property": "electric field gradients and quadrupole couplings", "method": {"name": "r²SCAN", "program": "dft", "known_error": "These runs use the DFT code's usual PAW data, as the ground state did."}, "notes": ["The gradients are for atoms at rest. Vzz is the tensor's principal value of largest size. A coupling is the size of eQVzz/h, for the isotope's tabulated quadrupole moment Q (Stone, IAEA, INDC(NDS)-0833, 2021). A site's number counts its element's sites in the structure's order.", "Spin–orbit coupling is left out, which can move the gradients at and beside Ir. In our tests it moved some heavy elements' by next to nothing, and Bi's in Bi₂Se₃ by over half.", "The gradients are those of the magnetic state, whose order, uneven filling of the orbitals or slight distortion can give a site a gradient or an asymmetry that the structure's symmetry forbids. Where it makes a site's atoms differ, the largest is given. An NQR line leaves out the hyperfine field of that order, which would split it.", "The remaining notes are on the crystal's structure and ground state.", "r²SCAN puts the magnetic metals Cr, Fe and Co too low in energy beside many of their compounds, so one that has been made can seem unstable, most of all where that element is among its competing phases.", "r²SCAN can give a metal moments that are too large, or that the real one lacks, and can choose the wrong order."], "caution": "Some of these results are doubtful; see the notes after them.", "values": {"sites": {"Fe1": {"Vzz_1e21_V_per_m2": -0.78, "asymmetry": 0.76}, "Fe2": {"Vzz_1e21_V_per_m2": -1.28, "asymmetry": 0.06}, "Ir1": {"Vzz_1e21_V_per_m2": 4.6, "asymmetry": 0.67, "Vzz_axis": "at 52° to its shortest bond (to Fe)", "isotope": "191Ir", "quadrupole_coupling_size_MHz": 90.9, "highest_NQR_line_MHz": 48.7}, "Ir2": {"Vzz_1e21_V_per_m2": 6.57, "asymmetry": 0.2, "Vzz_axis": "at 44° to its shortest bond (to Ir)", "isotope": "191Ir", "quadrupole_coupling_size_MHz": 130, "highest_NQR_line_MHz": 65.3}, "Ir3": {"Vzz_1e21_V_per_m2": -1.05, "asymmetry": 0.52, "Vzz_axis": "at 45° to its shortest bond (to Fe)", "isotope": "191Ir", "quadrupole_coupling_size_MHz": 20.7, "highest_NQR_line_MHz": 10.8}, "Ir4": {"Vzz_1e21_V_per_m2": -4.39, "asymmetry": 0.15, "Vzz_axis": "at 62° to its shortest bond (to Ir)", "isotope": "191Ir", "quadrupole_coupling_size_MHz": 86.6, "highest_NQR_line_MHz": 43.4}}}, "structure": {"cell": {"a": 8.487, "b": 3.79, "c": 9.718, "beta": 105.17}, "sites": [["Fe", "2a", 0, 0, 0], ["Fe", "4i", 0.0889, 0, 0.637], ["Ir", "4i", 0.1824, 0, 0.2736], ["Ir", "4i", 0.2735, 0, 0.909], ["Ir", "4i", 0.3629, 0, 0.5448], ["Ir", "4i", 0.4544, 0, 0.1819]], "relaxed_in": "r²SCAN", "starting_structure": "a calculated one from the Alexandria database"}, "ground_state": {"method": "r²SCAN", "program": "dft", "energy_above_hull_meV_per_atom": 27, "magnetic_order": "ferrimagnetic"}, "notes_on_the_results": {"notes": ["At Ir3, a coarser mesh of k-points changes the gradient by 6%.", "By Löwdin's projections in the DFT code, Ir1's d orbitals hold 7.95 electrons, and dxy + dx²−y² − (dxz + dyz)/2 − dz² is −0.04, with z along the axis of Vzz; Ir2's d orbitals hold 7.95 electrons, and dxy + dx²−y² − (dxz + dyz)/2 − dz² is −0.03, with z along the axis of Vzz; Ir4's d orbitals hold 7.92 electrons, and dxy + dx²−y² − (dxz + dyz)/2 − dz² is +0.07, with z along the axis of Vzz. These counts move charge from anions to cations, so they compare only between sites with like neighbours, and to about 0.03 electron. A positive imbalance makes Vzz more positive, but uneven p orbitals, which aren't counted, often outweigh it.", "The gradient at Ir1, Ir2, Ir3 and Ir4 is less sure than the known error says.", "At Fe1 and Fe2, a coarser mesh of k-points may change the gradient by up to a quarter, or by 0.04 × 10²¹ V/m² where it is small."]}, "run_times": {"this_property": ["r²SCAN single point with electric field gradients (11 atoms, 1,440 k-points, spin-polarised): 3.5 min on 16 vCPUs (Intel Xeon).", "r²SCAN single point with electric field gradients on a coarser k-mesh as a check (11 atoms, 588 k-points, spin-polarised): 98 s on 16 vCPUs (Intel Xeon).", "r²SCAN single point (11 atoms, 588 k-points, spin-polarised): 69 s on 16 vCPUs (AMD EPYC).", "Together these used 1.7 vCPU-hours."]}}